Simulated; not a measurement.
{"formula": "TiBe3", "space_group": "R-3m", "property": "plasma frequency and Fermi velocity", "method": {"name": "r²SCAN", "program": "The DFT code and BoltzTraP2 26.3.1", "known_error": "In our tests on 28 metals, its plasma frequencies missed the measured ones by 13% in the median and were mostly too high, most of all in the magnets Fe and FeSn, at 1.7 and 2.6 times the measured."}, "notes": ["BoltzTraP2 interpolated the bands from 3818 irreducible k-points. The sums over the Fermi surface are at 300 K, without spin–orbit coupling. The plasma frequency is Drude's, unscreened. All electrons are taken to have one mean free path λ, which isn't calculated. Correlations that make electrons heavier are left out.", "These are the figures of the magnetic order that is given, and can change much with that order.", "The remaining notes are on the crystal's structure and ground state.", "r²SCAN can give a metal moments that are too large, or that the real one lacks, and can choose the wrong order."], "values": {"plasma_frequency_eV": 3.53, "rms_fermi_velocity_1e5_m_per_s": 3.84, "resistivity_times_mean_free_path_1e-16_ohm_m2": 16.6, "lowest_plasma_frequency_eV": 3.44, "highest_plasma_frequency_eV": 3.58, "resistivity_times_mean_free_path_along_best_axis_1e-16_ohm_m2": 16.0, "resistivity_times_mean_free_path_along_worst_axis_1e-16_ohm_m2": 18.0, "spin_polarisation_of_current_percent": -12}, "structure": {"cell": {"a": 4.481, "c": 21.153}, "sites": [["Ti", "3a", 0, 0, 0], ["Ti", "6c", 0, 0, 0.1422], ["Be", "3b", 0, 0, 0.5], ["Be", "6c", 0, 0, 0.3339], ["Be", "18h", 0.1656, 0.8344, 0.2521]], "relaxed_in": "r²SCAN", "starting_structure": "a calculated one from the Materials Project"}, "ground_state": {"method": "r²SCAN", "program": "dft", "energy_above_hull_meV_per_atom": 0, "magnetic_order": "ferromagnetic"}, "notes_on_the_results": {"notes": ["The plasma frequency is 3.58 eV in the ab plane and 3.44 along c, with a root mean square of 3.53.", "The resistivity times λ is 16.0 × 10⁻¹⁶ Ω m² in the ab plane and 18.0 along c, with a harmonic mean of 16.6.", "The mean plasma frequency is 2.34 eV for the majority spin and 2.64 eV for the minority spin, which add in squares. In these sums the two spins have 0.20 and 0.13 states per eV and atom, with root-mean-square velocities of 3.29 and 4.53 × 10⁵ m/s. With one relaxation time, the current's spin polarisation is 12%, in favour of the minority spin."]}, "run_times": {"this_property": ["r²SCAN single point with band energies, 13 runs (12 atoms, 864 k-points, spin-polarised): from 11 s (bands at 88 k-points) to 23 s (bands at 955 k-points) on 16 vCPUs (AMD EPYC), summing to 3.6 min.", "BoltzTraP2, band interpolation and Boltzmann transport, 4 runs (12 atoms): from 13 s (12 bands, 88 irreducible k-points) to 32 s (12 bands, 1,248 irreducible k-points) on 4 vCPUs (AMD EPYC), summing to 74 s.", "BoltzTraP2, band interpolation and Boltzmann transport (12 atoms, 12 bands, 3,818 irreducible k-points): 1.8 min on 32 vCPUs (Intel Xeon).", "Together these used 2.0 vCPU-hours."]}}